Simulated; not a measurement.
{"formula": "TaSe3", "space_group": "Pmmn", "property": "band gap", "method": {"name": "HSE06, without phonons or spin–orbit coupling, but for the values that name the coupling", "program": "dft", "known_error": "In our tests HSE06 closed several narrow gaps, of up to 0.3 eV, and an optical one of 0.75 eV. A zero can also be false where the real crystal has a lower symmetry."}, "notes": ["The calculation keeps the crystal's symmetry, so it could miss a gap that needs orbitals or charges to order, or atoms to pair."], "caution": "The crystal's structure or ground state is in some doubt; see the notes after the results.", "values": {"band_gap_eV": 0.0, "band_gap_with_spin_orbit_eV": 0.0}, "measured": ["Measured on TaSe3 (P21/m): band gap 0 eV (a metal, no gap)."], "structure": {"origin_choice": 2, "cell": {"a": 3.416, "b": 8.021, "c": 6.642}, "sites": [["Ta", "2a", 0.25, 0.25, 0.012], ["Se", "2b", 0.25, 0.75, 0.6977], ["Se", "4e", 0.25, 0.5665, 0.1955]], "relaxed_in": "r²SCAN+rVV10", "starting_structure": "a calculated one from the Alexandria database"}, "ground_state": {"method": "r²SCAN+rVV10", "program": "dft", "energy_above_hull_meV_per_atom": 89, "band_gap_eV": 0.0, "band_gap_with_spin_orbit_eV": 0.0, "magnetic_order": "none"}, "notes_on_the_results": {"notes": ["When HSE06 is made self-consistent with spin–orbit coupling, there is still no gap.", "The remaining notes are on the crystal's structure and ground state.", "The crystal lies 89 meV per atom above another structure of this formula, one from the Materials Project in space group P2_1/m."]}, "run_times": {"this_property": ["HSE06 single point with band energies (8 atoms, 108 k-points, bands at 11 k-points): 33 s on 16 vCPUs (AMD EPYC).", "HSE06 single point (8 atoms, 108 k-points): 19 s on 16 vCPUs (AMD EPYC).", "r²SCAN+SOC single point with band energies (8 atoms, 168 k-points, with a search for the band edges over many further k-points): 22 s on 16 vCPUs (AMD EPYC).", "HSE06+SOC single point with band energies (8 atoms, 108 k-points, bands at 4 k-points): 2.1 min on 32 vCPUs (AMD EPYC).", "r²SCAN single point, 2 runs (8 atoms): 6 s (60 k-points) and 19 s (480 k-points) on 4 vCPUs (AMD EPYC).", "r²SCAN single point with band energies (8 atoms, 240 k-points, bands at 226 k-points): 9 s on 16 vCPUs (AMD EPYC).", "Together these used 91 vCPU-minutes."]}}